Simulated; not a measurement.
{"material": "amorphous SiO₂/largely crystalline HfO₂ with an oxide layer of 75% Zr and 25% Ce", "family": "dipole layers between amorphous silica and largely crystalline hafnia", "design": {"dopant": "Ce", "codopant": "Zr", "share": 75}, "added_cations_1e14_per_cm2": {"Ce": 1.81, "Zr": 5.44}, "method": "Learned potentials made this structure. NEP89 quenched the two films, and PET-MAD relaxed them, and then, with every mass set to 25 u, melted the middle of the stack at 5000 K, held it at 3200 K for 4.5 ps, cooled it to 1400 K in 9 ps and then to 100 K, and relaxed it. r²SCAN at 500 eV (PAW, Γ point, dipole correction) then relaxed it for up to 12 steps, towards 0.12 eV/Å. Atoms tagged 0 stayed where the potentials put them, and those tagged 2 moved as one body. The undoped stacks' and crystalline oxides' values were calculated beforehand in the DFT code, with the same PAW files. A threshold shift is the vacuum step of a blank, which is the same stack with a layer of HfO₂, less this stack's.", "check_against_measurements": "This method missed its check: for six elements, differences between mean shifts were 0.32 V off, where 0.25 was allowed and predicting no change gives 0.44. That supports a large change's direction, and not its size. The other quantities are unchecked. No measured shift was compared for Ce. No measured shift was compared for Zr.", "limits": "There is no silicon channel, gate metal or fixed charge, and the layer was put at the interface by hand. The potentials have no explicit long-range electrostatics. PET-MAD's energies favour large dipoles more than r²SCAN's do, so it probably exaggerates differences between layers. The slab's free faces can set its gap. The melt's height is fixed by an assumed volume for each oxide, which the added thickness mostly repeats.", "note": "This is one small glass. Its step scatters from glass to glass by 0.6 to 1.2 V, depending on the layer, so only the mean of many is a prediction. A state's shares are as the DFT code divides it among the atoms, and another division would give other shares.", "zero_of_the_shifts": "The blank only adds HfO₂ to HfO₂, which should shift nothing, yet its vacuum step lies 0.26 ± 0.05 V from that of the stack with no layer, for an unknown cause. So the zero of these shifts is unsure by about that much, and those from the blank were mostly more negative than the measured ones.", "threshold_shift_of_all_cells_V": {"mean": -0.289, "standard_error": 0.06, "cells": 124, "mean_from_the_stack_with_no_layer": -0.02}, "r2SCAN": {"vacuum_step_hafnia_less_silica_eV": -0.406, "slab_gap_eV": 0.414, "highest_filled_state_shares": {"Si": 0.0, "O": 0.95, "Hf": 0.05, "Zr": 0.0, "Ce": 0.0}, "lowest_empty_state_shares": {"Si": 0.0, "O": 0.04, "Hf": 0.0, "Zr": 0.0, "Ce": 0.96}, "threshold_shift_V": -1.996, "largest_force_left_eV_per_angstrom": 0.046, "dopants": {"Ce": {"effective_coordination_number": 4.95, "oxygen_bond_angstrom": 2.25, "share_of_its_oxygens_on_Si": 0.27, "share_of_its_oxygens_on_Hf": 0.45}, "Zr": {"effective_coordination_number": 5.31, "oxygen_bond_angstrom": 2.079, "share_of_its_oxygens_on_Si": 0.42, "share_of_its_oxygens_on_Hf": 0.5}}, "Si_O_Si_bridges": 41, "oxygens_on_one_Si": 14, "O_O_bonds": 0}, "structure_from_the_learned_potentials": {"cell_angstrom": [10.5, 10.5, 29.0], "elements": "Si O O O O O Si Si Si O O Si O O O O Si O Si O O Si Si O O O Si O O Si O O Si Si O Si O Si O O Si Si Si O O O O O Si O O O O O O O O O Si O O O Si O Si O Si O O O Si O Hf Hf Hf O O O O O O O O O O O O Hf Hf Hf O O Hf Hf Hf O Hf Hf O Hf Hf O O O O O Hf O O O Hf Hf O Hf O O O Hf O Hf O O O O O O O O Hf O O O O O O Hf Hf Hf O Hf O O O O O O Zr O O O Zr O Zr O O O Zr O Zr O O O Zr O O Ce Ce O", "tags": "111000101110100101011000000101000111100011001001010100101011011010010101222211222112211111121122212121211122111121112212211112222212212122211122111111111111111111111111", "positions_angstrom": [[8.935, 6.552, 10.935], [9.134, 5.438, 9.761], [5.241, 9.994, 10.155], [1.648, 9.165, 5.518], [3.771, 7.743, 5.14], [7.476, 1.032, 5.781], [5.437, 1.938, 12.958], [8.667, 5.42, 8.195], [6.68, 5.061, 11.546], [2.821, 9.732, 11.385], [6.554, 4.172, 10.184], [5.131, 8.196, 5.928], [8.757, 10.123, 12.038], [7.151, 5.95, 8.075], [3.136, 3.356, 7.084], [9.616, 6.2, 12.374], [9.757, 3.975, 6.172], [7.312, 6.533, 11.217], [4.71, 3.02, 7.056], [5.188, 2.287, 11.37], [1.93, 4.236, 9.31], [0.182, 9.459, 6.134], [2.316, 7.725, 5.837], [6.136, 0.165, 7.804], [9.752, 8.157, 5.797], [8.655, 4.036, 7.361], [6.038, 0.501, 6.244], [4.574, 3.126, 13.699], [9.465, 2.635, 5.367], [1.616, 4.262, 10.916], [4.958, 1.707, 6.118], [1.26, 6.576, 5.418], [10.224, 6.617, 5.982], [4.178, 8.993, 10.893], [8.092, 6.91, 14.556], [5.92, 2.705, 9.99], [0.133, 8.382, 17.912], [5.891, 5.716, 7.086], [1.317, 1.88, 8.385], [0.708, 3.971, 6.889], [6.528, 0.026, 9.339], [2.344, 3.252, 17.12], [0.189, 0.71, 8.544], [9.818, 6.382, 7.554], [6.898, 9.343, 13.917], [0.458, 9.828, 7.71], [9.933, 0.17, 5.419], [7.034, 1.511, 9.858], [9.016, 1.282, 6.135], [2.555, 7.969, 13.67], [6.062, 6.858, 5.912], [10.217, 0.233, 10.045], [9.345, 1.273, 7.756], [4.539, 5.926, 7.977], [3.794, 7.777, 9.833], [2.402, 7.455, 7.447], [9.513, 8.014, 10.516], [9.585, 5.311, 5.244], [3.948, 4.41, 12.899], [1.469, 5.816, 11.343], [4.741, 8.423, 7.498], [4.937, 8.54, 12.301], [9.091, 9.579, 10.551], [5.104, 2.772, 8.6], [5.345, 9.476, 13.601], [5.697, 9.625, 5.421], [1.774, 3.389, 7.954], [2.919, 3.802, 11.79], [5.662, 4.224, 6.486], [1.963, 2.598, 15.703], [3.788, 7.325, 8.254], [7.821, 9.599, 9.55], [4.327, 4.534, 23.42], [7.827, 9.786, 23.438], [6.076, 1.869, 22.323], [7.827, 0.754, 22.045], [7.806, 7.975, 17.61], [9.566, 2.022, 19.777], [6.078, 8.492, 23.807], [4.328, 3.281, 21.835], [7.83, 8.536, 21.852], [5.994, 1.964, 20.147], [4.027, 10.061, 18.075], [6.074, 5.681, 23.852], [6.073, 0.435, 23.859], [2.377, 7.211, 16.44], [6.094, 7.378, 20.219], [3.785, 7.1, 15.118], [9.489, 3.658, 18.074], [7.353, 6.411, 16.302], [6.401, 9.872, 19.619], [4.327, 0.753, 22.038], [7.791, 8.317, 19.672], [0.867, 1.14, 19.246], [4.326, 9.788, 23.435], [0.826, 0.755, 22.038], [0.826, 4.535, 23.425], [4.241, 2.784, 19.686], [4.329, 8.533, 21.851], [9.304, 9.7, 17.124], [7.825, 4.534, 23.423], [7.573, 4.486, 15.47], [2.577, 0.438, 23.856], [1.14, 6.223, 18.581], [9.861, 8.304, 15.661], [4.123, 4.649, 19.346], [2.578, 7.124, 22.332], [9.573, 3.242, 23.798], [0.267, 5.789, 14.737], [5.453, 1.329, 15.892], [3.178, 6.099, 18.412], [0.856, 8.028, 19.737], [9.58, 8.494, 23.808], [0.387, 6.782, 16.718], [9.506, 7.318, 20.238], [2.801, 7.41, 20.134], [7.827, 6.009, 22.04], [9.576, 1.872, 22.327], [2.119, 0.047, 15.082], [9.578, 7.125, 22.333], [2.578, 5.682, 23.853], [9.59, 2.706, 16.412], [4.547, 7.461, 18.137], [9.117, 0.161, 15.139], [3.511, 2.245, 17.725], [2.578, 3.242, 23.79], [0.822, 3.282, 21.841], [9.578, 0.437, 23.86], [2.577, 1.871, 22.321], [7.826, 3.282, 21.838], [0.351, 0.576, 17.29], [9.576, 5.682, 23.853], [0.828, 6.007, 22.039], [9.67, 2.992, 13.973], [0.827, 8.532, 21.851], [7.638, 1.098, 19.256], [0.827, 9.789, 23.434], [6.077, 7.124, 22.331], [6.076, 3.24, 23.792], [4.611, 8.747, 19.598], [9.269, 5.524, 17.283], [7.647, 2.951, 18.154], [4.328, 6.007, 22.034], [2.577, 8.494, 23.805], [7.797, 4.272, 12.437], [6.983, 1.881, 13.436], [8.908, 4.964, 14.026], [4.524, 9.07, 14.98], [1.551, 9.882, 19.608], [5.489, 6.396, 15.799], [3.805, 0.409, 16.392], [0.328, 3.302, 11.242], [8.853, 8.953, 13.958], [9.022, 9.981, 19.273], [5.226, 5.201, 12.232], [3.175, 5.514, 13.829], [1.855, 9.845, 13.161], [0.516, 0.922, 13.186], [0.397, 1.471, 15.23], [7.691, 0.51, 17.34], [2.829, 4.743, 16.923], [2.532, 1.904, 20.204], [1.134, 6.645, 13.103], [4.751, 0.474, 13.246], [1.064, 3.111, 18.183], [7.388, 2.117, 15.795], [9.334, 2.032, 12.129], [0.239, 8.58, 13.029]]}, "structure_after_r2SCAN": {"cell_angstrom": [10.5, 10.5, 29.0], "elements": "Si O O O O O Si Si Si O O Si O O O O Si O Si O O Si Si O O O Si O O Si O O Si Si O Si O Si O O Si Si Si O O O O O Si O O O O O O O O O Si O O O Si O Si O Si O O O Si O Hf Hf Hf O O O O O O O O O O O O Hf Hf Hf O O Hf Hf Hf O Hf Hf O Hf Hf O O O O O Hf O O O Hf Hf O Hf O O O Hf O Hf O O O O O O O O Hf O O O O O O Hf Hf Hf O Hf O O O O O O Zr O O O Zr O Zr O O O Zr O Zr O O O Zr O O Ce Ce O", "tags": "111000101110100101011000000101000111100011001001010100101011011010010101222211222112211111121122212121211122111121112212211112222212212122211122111111111111111111111111", "positions_angstrom": [[8.886, 6.552, 10.874], [9.13, 5.402, 9.752], [5.262, 9.977, 10.138], [1.648, 9.165, 5.518], [3.771, 7.743, 5.14], [7.476, 1.032, 5.781], [5.375, 1.975, 12.865], [8.667, 5.42, 8.195], [6.604, 5.108, 11.466], [2.796, 9.789, 11.251], [6.58, 4.158, 10.139], [5.131, 8.196, 5.928], [8.646, 10.086, 11.919], [7.151, 5.95, 8.075], [3.136, 3.356, 7.084], [9.532, 6.242, 12.327], [9.757, 3.975, 6.172], [7.255, 6.567, 11.098], [4.71, 3.02, 7.056], [5.092, 2.31, 11.285], [1.932, 4.235, 9.298], [0.182, 9.459, 6.134], [2.316, 7.725, 5.837], [6.136, 0.165, 7.804], [9.752, 8.157, 5.797], [8.655, 4.036, 7.361], [6.038, 0.501, 6.244], [4.565, 3.193, 13.613], [9.465, 2.635, 5.367], [1.535, 4.237, 10.881], [4.958, 1.707, 6.118], [1.26, 6.576, 5.418], [10.224, 6.617, 5.982], [4.154, 9.01, 10.849], [7.997, 6.901, 14.453], [5.92, 2.706, 9.969], [0.023, 8.404, 17.711], [5.891, 5.716, 7.086], [1.317, 1.88, 8.385], [0.708, 3.971, 6.889], [6.536, 0.018, 9.327], [2.22, 3.307, 16.906], [0.189, 0.71, 8.544], [9.818, 6.382, 7.554], [6.823, 9.373, 13.859], [0.458, 9.828, 7.71], [9.933, 0.17, 5.419], [7.034, 1.5, 9.882], [9.016, 1.282, 6.135], [2.491, 8.022, 13.512], [6.062, 6.858, 5.912], [10.21, 0.21, 10.029], [9.345, 1.273, 7.756], [4.539, 5.926, 7.977], [3.788, 7.768, 9.825], [2.402, 7.455, 7.447], [9.496, 7.985, 10.401], [9.585, 5.311, 5.244], [3.877, 4.456, 12.82], [1.36, 5.794, 11.276], [4.741, 8.423, 7.498], [4.875, 8.556, 12.265], [9.074, 9.543, 10.463], [5.104, 2.772, 8.6], [5.275, 9.522, 13.54], [5.697, 9.625, 5.421], [1.774, 3.389, 7.954], [2.81, 3.776, 11.788], [5.662, 4.224, 6.486], [1.86, 2.627, 15.492], [3.788, 7.325, 8.254], [7.839, 9.588, 9.426], [4.19, 4.58, 23.162], [7.69, 9.832, 23.18], [5.94, 1.916, 22.065], [7.69, 0.8, 21.788], [7.706, 8.008, 17.383], [9.448, 2.048, 19.569], [5.941, 8.538, 23.549], [4.191, 3.327, 21.577], [7.694, 8.582, 21.595], [5.861, 2.001, 19.888], [3.911, 10.15, 17.868], [5.938, 5.727, 23.595], [5.936, 0.481, 23.601], [2.22, 7.258, 16.265], [5.951, 7.407, 19.942], [3.687, 7.188, 15.013], [9.386, 3.678, 17.924], [7.202, 6.404, 16.172], [6.274, 9.904, 19.381], [4.19, 0.8, 21.78], [7.659, 8.344, 19.447], [0.766, 1.152, 19.064], [4.189, 9.834, 23.177], [0.689, 0.801, 21.781], [0.69, 4.581, 23.167], [4.128, 2.852, 19.464], [4.192, 8.58, 21.594], [9.21, 9.72, 16.933], [7.688, 4.58, 23.166], [7.458, 4.474, 15.35], [2.44, 0.484, 23.598], [0.997, 6.215, 18.401], [9.79, 8.326, 15.468], [4.048, 4.709, 19.075], [2.441, 7.17, 22.074], [9.436, 3.288, 23.54], [0.199, 5.773, 14.617], [5.356, 1.39, 15.703], [3.05, 6.145, 18.201], [0.726, 8.046, 19.52], [9.443, 8.54, 23.551], [0.264, 6.781, 16.561], [9.365, 7.341, 19.99], [2.694, 7.449, 19.879], [7.69, 6.055, 21.782], [9.439, 1.918, 22.069], [2.008, 0.084, 14.879], [9.441, 7.171, 22.075], [2.442, 5.729, 23.595], [9.495, 2.726, 16.248], [4.389, 7.531, 17.833], [9.044, 0.181, 14.948], [3.407, 2.324, 17.498], [2.441, 3.288, 23.533], [0.685, 3.328, 21.583], [9.441, 0.483, 23.602], [2.44, 1.917, 22.064], [7.689, 3.328, 21.58], [0.261, 0.6, 17.089], [9.44, 5.728, 23.595], [0.691, 6.053, 21.781], [9.563, 2.99, 13.831], [0.69, 8.579, 21.593], [7.516, 1.116, 19.069], [0.69, 9.835, 23.176], [5.94, 7.171, 22.074], [5.939, 3.286, 23.534], [4.48, 8.787, 19.344], [9.131, 5.528, 17.098], [7.54, 2.965, 17.944], [4.191, 6.053, 21.776], [2.44, 8.541, 23.547], [7.683, 4.35, 12.408], [6.944, 1.888, 13.253], [8.833, 4.98, 13.965], [4.431, 9.146, 14.902], [1.443, 9.893, 19.37], [5.378, 6.373, 15.553], [3.679, 0.507, 16.203], [0.235, 3.281, 11.14], [8.77, 8.921, 13.822], [8.912, 10.005, 19.061], [5.114, 5.241, 12.065], [3.098, 5.574, 13.716], [1.757, 9.874, 12.987], [0.38, 0.936, 12.997], [0.292, 1.485, 15.075], [7.589, 0.524, 17.142], [2.663, 4.809, 16.696], [2.425, 1.94, 19.955], [1.076, 6.661, 13.014], [4.692, 0.514, 13.151], [0.956, 3.142, 17.976], [7.305, 2.136, 15.658], [9.207, 1.998, 12.034], [0.166, 8.596, 12.865]]}, "run_times": ["melt and quench of 2 cells with the learned potential PET-MAD, 64 runs (168 atoms): 2,177 to 7,781 s each on 4 vCPUs (AMD EPYC, Intel Xeon).", "r²SCAN relaxation, 128 runs (168 atoms): 385 to 3,536 s each on 16 vCPUs (AMD EPYC, Intel Xeon).", "HSE06 single point, 4 runs (168 atoms): 550 to 2,776 s each on 16 vCPUs (AMD EPYC, Intel Xeon)."]}